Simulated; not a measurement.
{"formula": "Sr3Mn2ZrO9", "space_group": "P-3m1", "property": "band gap", "method": {"name": "HSE06, without phonons or spin–orbit coupling", "program": "dft", "known_error": "In our tests on 44 magnetic insulators of 3d metals, HSE06 missed the measured gap, mostly an edge of absorption, by 0.7 eV on average, and was usually too wide."}, "notes": ["HSE06's band edges were sought on its k-mesh, at points where the ground state's bands lie at or near their edges, and where its own levels pointed to a narrower gap. So a place that symmetry doesn't fix is usually taken from those bands, and is only rough.", "Excitations within a partly filled d shell can absorb light far below this gap.", "Coordinates of k are in the reciprocal axes of the conventional cell.", "The remaining notes are on the crystal's structure and ground state.", "r²SCAN+U can choose the wrong magnetic order, or give one to a crystal that really has none."], "structure": {"cell": {"a": 5.514, "c": 6.796}, "sites": [["Sr", "1a", 0, 0, 0], ["Sr", "2d", "1/3", "2/3", 0.3158], ["Mn", "2d", "1/3", "2/3", 0.8392], ["Zr", "1b", 0, 0, 0.5], ["O", "3e", 0.5, 0, 0], ["O", "6i", 0.1741, 0.8259, 0.6781]], "relaxed_in": "r²SCAN+U (U = 1.7 eV on Mn)", "starting_structure": "a calculated one from the Alexandria database"}, "values": {"band_gap_eV": 3.13, "gap_type": "indirect", "valence_top_at": "A", "conduction_bottom_at": "Γ", "least_direct_gap_eV": 3.32, "least_direct_gap_at": "near k = (0.01, 0.07, 0.13)", "sizes_of_the_largest_moments_within_atomic_spheres_μB": {"Mn": 2.56}}, "ground_state": {"method": "r²SCAN+U", "program": "dft", "energy_above_hull_meV_per_atom": 13, "band_gap_eV": 1.98, "magnetic_order": "antiferromagnetic"}, "run_times": {"this_property": ["HSE06 single point with band energies (15 atoms, 36 k-points, bands at 3 k-points, spin-polarised): 45 s on 16 vCPUs (AMD EPYC)."]}}